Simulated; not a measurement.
{"formula": "Mn2Pd8Zn", "space_group": "C2/m", "property": "Bader charges", "method": {"name": "r²SCAN, with Bader's analysis of the density", "program": "our DFT code", "known_error": "In our tests on over 100 crystals, our DFT code's and VASP's mean charges of an element differed by 0.01 e in the median, and by about 0.3 e at most, in perchlorates, where our DFT code's match a calculation with all the electrons."}, "notes": ["Sites are numbered by element in the order of the structure's list, and are given only where an element's atoms differ by 0.05 e or more.", "A Bader charge is not an oxidation state: in a salt it's usually smaller, and in an alloy it also counts how the atoms share the space.", "Our own script averages the atoms' charges, and gives any maximum of the density on a bond between two like atoms of a non-metal or metalloid to those atoms.", "Electrons between the atoms, as in an electride, count as an atom's unless the density has a maximum there.", "The remaining notes are on the crystal's structure and ground state.", "r²SCAN can give a metal moments that are too large, or that the real one lacks, and can choose the wrong order."], "values": {"mean_charges_e": {"Mn": 0.91, "Pd": -0.3, "Zn": 0.55}, "charges_of_unlike_sites_e": {"Pd1": -0.32, "Pd2": -0.31, "Pd3": -0.34, "Pd4": -0.22}, "mean_basin_volumes_Å3": {"Mn": 10.9, "Pd": 16.1, "Zn": 11.4}}, "structure": {"cell": {"a": 13.848, "b": 3.977, "c": 6.117, "beta": 105.58}, "sites": [["Mn", "4i", 0.2757, 0, 0.3537], ["Pd", "4i", 0.0951, 0, 0.4556], ["Pd", "4i", 0.1784, 0, 0.9139], ["Pd", "4i", 0.3581, 0, 0.8081], ["Pd", "4i", 0.4569, 0, 0.2686], ["Zn", "2a", 0, 0, 0]], "relaxed_in": "r²SCAN", "starting_structure": "a calculated one from the Alexandria database"}, "ground_state": {"method": "r²SCAN", "program": "our DFT code", "energy_above_hull_meV_per_atom": 24, "magnetic_order": "antiferromagnetic"}, "run_times": {"this_property": ["Our DFT code, r²SCAN single point with Bader charges (11 atoms, 600 k-points, spin-polarised): 1.8 min on 16 vCPUs (AMD EPYC)."]}}